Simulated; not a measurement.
{"formula": "SrPdIn2", "space_group": "Cmcm", "property": "pair of antisites", "of": {"defect": "In and Pd on each other's sites", "charge": 0}, "method": {"name": "r²SCAN supercell, relaxed in a fixed cell", "program": "dft", "known_error": "It wasn't checked against measurement; in our tests larger cells changed it by up to 0.52 eV, and may change it by more where the two atoms aren't neighbours or leave their sites."}, "notes": ["Two nearby atoms of unlike elements, from among In, Pd and Sr, were exchanged in a supercell of 48 atoms that repeats every 11.0 Å, and all atoms were relaxed in the fixed cell."], "structure": {"cell": {"a": 4.53, "b": 11.004, "c": 7.934}, "sites": [["Sr", "4c", 0, 0.0592, 0.25], ["Pd", "4c", 0, 0.78, 0.25], ["In", "8f", 0, 0.3461, 0.0548]], "relaxed_in": "r²SCAN", "starting_structure": "a calculated one from the Materials Project"}, "values": {"energy_to_exchange_two_nearby_atoms_eV": 1.24}, "ground_state": {"method": "r²SCAN", "program": "dft", "energy_above_hull_meV_per_atom": 0, "magnetic_order": "none"}, "notes_on_the_results": {"notes": ["The cheapest pair that stays exchanged is In–Pd (2.84 Å), whose exchange takes 1.24 eV.", "The mean distance to the atoms that were nearest to each site goes from 2.89 to 2.83 Å with Pd on In's site (2 In and 2 Pd, which end at 2.71 to 2.95 Å) and from 2.86 to 2.95 Å with In on Pd's site (1 Sr, 1 Pd and 5 In, which end at 2.71 to 3.24 Å). Those atoms are each site's nearest before the swap, and needn't be so afterwards. The only distance that shortens by 0.4 Å or more, to under 3.6 Å, is Pd–Sr, from 3.52 to 3.11 Å.", "A learned potential (PET-OMat) gave DFT its first guesses, and found no other low minimum by pushing the atoms around this pair, leaving aside any in which it goes back. Also relaxed: In–Pd (2.79 Å), 0.02 eV higher; In–Sr (3.47 Å), 0.64 eV higher; In–Sr (3.61 Å), 0.84 eV higher; In–Sr (3.52 Å), 0.95 eV higher; Pd–Sr (4.34 Å), 4.01 eV higher. Part of that comparison is only on the relaxation's coarser k-points. Pd–Sr (3.32 Å) and Pd–Sr (3.07 Å) don't count, since on relaxing one of the two atoms goes back to its own site."]}, "run_times": {"this_property": ["The learned potential PET-OMat, relaxations of a supercell with an antisite pair, 2 runs (48 atoms): 22 s (1 defect position) and 31 s (7 defect positions) on 16 vCPUs.", "r²SCAN relaxation in a fixed cell, 10 runs (48 atoms, 16 k-points): from 56 s (4 steps) to 3.2 min (17 steps) on 16 vCPUs (Intel Xeon), summing to 17 min.", "r²SCAN single point, 20 runs: from 39 s (8 atoms, 864 k-points) to 12 min (48 atoms, 144 k-points) on 16 vCPUs, summing to 55 min.", "r²SCAN single point (8 atoms, 96 k-points): 23 s on 4 vCPUs (Intel Xeon).", "Together these used 19 vCPU-hours.", "Its runs, timed or not, include those on the perfect crystal."]}}